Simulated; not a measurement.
{"formula": "Au2InSbSe4", "space_group": "P1", "property": "phonon spectrum", "method": {"name": "harmonic phonons by finite displacements in r²SCAN+rVV10", "program": "The DFT code for the forces and phonopy 4.13 for the interpolation, with our own scripts for the force constants and sums", "known_error": "In our tests of r²SCAN on insulators without moments, the highest optical frequency at Γ, without any longitudinal shift, was typically 1.3% from the measured one (91 crystals) and the entropy at 298 K 1.2% (62), with nine in ten within about 6 and 4%, but one soft polar mode was 30% too low."}, "notes": ["The force constants are from frozen waves at 8 distinct wavevectors, on a superlattice that is at least 11 Å across.", "The LO–TO splitting is from Born charges and ε∞ found by perturbation theory with r²SCAN.", "The optical frequencies at Γ are without the shift of the longitudinal modes.", "The sums over the modes are given whether or not the crystal survives to each temperature, and leave out anharmonicity and thermal expansion.", "An instability between the calculated wavevectors could be missed, as could a weak one to a uniform strain.", "The Debye temperature is that of a Debye spectrum with the same mean frequency, and can lie far from the usual one, which rests on the sound waves.", "A negative frequency is an imaginary one.", "Wavevectors q are in the reciprocal axes of the conventional cell.", "The values leave out spin–orbit coupling.", "The remaining notes are on the crystal's structure and ground state.", "Without spin–orbit coupling, a narrow gap in r²SCAN+rVV10 of a compound of Sb, Te, Hg or Tl can be too wide as well as too narrow."], "caution": "Some of these results are doubtful; see the notes after them.", "values": {"has_imaginary_modes": null, "highest_frequency_cm-1": 244, "optical_frequencies_at_gamma_cm-1": [32, 42, 49, 54, 62, 67, 71, 76, 79, 87, 141, 150, 153, 168, 175, 194, 202, 210, 223, 233, 240], "highest_longitudinal_frequency_at_gamma_cm-1": 244, "frequencies_at_zone_boundary_cm-1": {"q = (0, 1/2, 1/2)": [8, 20, 26, 38, 41, 46, 49, 54, 66, 72, 74, 79, 91, 144, 150, 153, 176, 179, 197, 201, 207, 228, 229, 242], "q = (1/2, 1/2, 1/2)": [12, 23, 30, 36, 38, 46, 50, 52, 57, 67, 80, 81, 94, 144, 147, 166, 168, 176, 199, 199, 215, 221, 233, 244], "q = (1/2, 0, 1/2)": [12, 24, 25, 36, 41, 46, 50, 54, 65, 68, 79, 84, 94, 144, 148, 162, 175, 181, 191, 203, 208, 227, 230, 241], "q = (0, 1/2, 0)": [16, 30, 37, 39, 41, 50, 50, 54, 63, 68, 70, 81, 94, 140, 152, 156, 177, 179, 196, 204, 207, 228, 233, 242], "q = (1/2, 0, 0)": [18, 23, 30, 35, 40, 47, 51, 52, 60, 67, 77, 86, 100, 142, 144, 162, 173, 182, 194, 202, 204, 226, 233, 240], "q = (0, 0, 1/2)": [19, 25, 34, 36, 41, 51, 55, 60, 62, 64, 72, 79, 92, 144, 151, 156, 172, 177, 190, 204, 209, 230, 234, 243], "q = (1/2, 1/2, 0)": [19, 29, 30, 36, 43, 47, 51, 58, 66, 69, 71, 81, 94, 142, 145, 162, 172, 175, 196, 202, 213, 224, 232, 242]}, "dispersion_cm-1": {"(ζ, 0, 0)": {"ζ = 0": [0, 0, 0, 32, 43, 50, 54, 64, 69, 71, 76, 80, 89, 141, 152, 153, 168, 185, 196, 204, 211, 224, 233, 240], "ζ = 1/8*": [-8, 11, 20, 30, 43, 49, 54, 59, 68, 70, 77, 80, 91, 141, 150, 154, 169, 184, 196, 204, 210, 224, 233, 240], "ζ = 1/4*": [7, 17, 29, 33, 42, 47, 51, 56, 65, 68, 77, 82, 96, 141, 147, 157, 172, 183, 195, 203, 208, 225, 233, 240], "ζ = 3/8*": [18, 20, 30, 33, 42, 47, 49, 55, 61, 67, 77, 85, 99, 141, 145, 161, 173, 182, 194, 202, 205, 226, 233, 240], "ζ = 1/2": [18, 23, 30, 35, 40, 47, 51, 52, 60, 67, 77, 86, 100, 142, 144, 162, 173, 182, 194, 202, 204, 226, 233, 240]}, "(0, ζ, 0)": {"ζ = 0": [0, 0, 0, 32, 45, 50, 55, 62, 67, 71, 77, 80, 90, 142, 150, 155, 169, 184, 197, 203, 211, 226, 233, 241], "ζ = 1/8*": [2, 14, 19, 31, 45, 50, 55, 61, 66, 70, 77, 80, 91, 142, 150, 155, 170, 184, 197, 203, 211, 227, 233, 241], "ζ = 1/4*": [15, 23, 28, 32, 44, 49, 54, 58, 63, 68, 76, 79, 92, 141, 151, 155, 173, 181, 196, 203, 210, 228, 232, 241], "ζ = 3/8*": [18, 28, 33, 37, 43, 49, 51, 56, 62, 68, 73, 81, 94, 140, 151, 155, 177, 179, 196, 204, 208, 228, 233, 241], "ζ = 1/2": [16, 30, 37, 39, 41, 50, 50, 54, 63, 68, 70, 81, 94, 140, 152, 156, 177, 179, 196, 204, 207, 228, 233, 242]}, "(0, 0, ζ)": {"ζ = 0": [0, 0, 0, 32, 42, 50, 54, 63, 67, 71, 76, 79, 93, 142, 152, 158, 169, 176, 194, 202, 212, 227, 236, 243], "ζ = 1/8*": [2, 10, 14, 32, 42, 50, 54, 63, 67, 71, 75, 79, 92, 143, 152, 158, 169, 176, 193, 202, 212, 227, 236, 243], "ζ = 1/4*": [11, 18, 25, 33, 41, 50, 55, 62, 66, 68, 73, 79, 92, 144, 151, 157, 170, 176, 192, 203, 211, 228, 236, 243], "ζ = 3/8*": [17, 23, 31, 36, 41, 50, 56, 61, 62, 65, 72, 79, 92, 144, 151, 156, 171, 177, 190, 204, 210, 229, 235, 243], "ζ = 1/2": [19, 25, 34, 36, 41, 51, 55, 60, 62, 64, 72, 79, 92, 144, 151, 156, 172, 177, 190, 204, 209, 230, 234, 243]}}, "density_of_states": {"bin_width_cm-1": 20, "percent_of_modes": [5, 12, 17, 14, 7, 0, 0, 11, 9, 5, 8, 8, 4]}, "mean_frequency_cm-1": 116, "mean_frequency_by_element_cm-1": {"Au": 69, "In": 114, "Sb": 102, "Se": 144}, "debye_temperature_of_the_mean_frequency_K": 223, "widest_gap_cm-1": 40, "branch_groups": [{"branches": 13, "range_cm-1": [0, 100], "kinetic_energy_percent": {"Au": 39, "Se": 32, "Sb": 15, "In": 13}}, {"branches": 11, "range_cm-1": [140, 244], "kinetic_energy_percent": {"Se": 71, "In": 11}}], "zero_point_energy_meV_per_atom": 21.6, "vibrational_free_energy_meV_per_atom": {"50 K": 19, "100 K": 10, "200 K": -22, "298 K": -65, "600 K": -240, "1000 K": -534}, "vibrational_entropy_J_per_K_mol_atoms": {"50 K": 11.4, "100 K": 22.5, "200 K": 37.3, "298 K": 46.7, "600 K": 63.8, "1000 K": 76.5}, "isochoric_heat_capacity_J_per_K_mol_atoms": {"50 K": 12.6, "100 K": 19.1, "200 K": 23.1, "298 K": 24.1, "600 K": 24.7, "1000 K": 24.9}, "isochoric_specific_heat_at_298_K_J_per_g_K": 0.203, "mean_on_site_force_constant_N_per_m": {"Au": 101, "In": 126, "Sb": 100, "Se": 119}, "rms_displacement_along_one_axis_at_298_K_Å": null, "rms_displacement_along_one_axis_at_0_K_Å": null, "rms_displacement_by_axis_at_298_K_Å": null}, "structure": {"cell": {"a": 5.567, "b": 6.774, "c": 6.872, "alpha": 109.42, "beta": 88.88, "gamma": 111.81}, "sites": [["Au", "1a", 0, 0, 0], ["Au", "1a", 0.0293, 0.4989, 0.5453], ["In", "1a", 0.7557, 0.4682, 0.0128], ["Sb", "1a", 0.5491, 0.9504, 0.2831], ["Se", "1a", 0.0586, 0.7584, 0.3662], ["Se", "1a", 0.4037, 0.2603, 0.2258], ["Se", "1a", 0.5537, 0.7077, 0.8815], ["Se", "1a", 0.9128, 0.2233, 0.7209]], "relaxed_in": "r²SCAN+rVV10", "starting_structure": "a calculated one from the Alexandria database"}, "ground_state": {"method": "r²SCAN+rVV10", "program": "dft", "energy_above_hull_meV_per_atom": 125, "magnetic_order": "none"}, "notes_on_the_results": {"notes": ["No mode is imaginary at the wavevectors that were calculated. Between them the interpolation dips to 10i cm⁻¹ in a few modes, which is probably its own error. Calculated directly at q = (1/6, 0, 1/6), where it gave 8i, the lowest mode is 10 cm⁻¹.", "The zone's boundary is listed only where a wave doubles the cell. The softest mode there has 54% of its kinetic energy on Au and 32% on Se.", "The displacements are unsettled and may be far off, and the sums at 50 to 200 K are less sure than the rest, since they rest on the longest waves, which the interpolation makes too soft.", "A mode at Γ or on the zone's boundary is too soft, beside the calculation's noise, to be sure of its frequency or that it's real.", "The dispersion's lines are in the reciprocal axes of the conventional cell, and run from Γ up to the wave that doubles the primitive cell. A point with * is interpolated, which is least sure for the lowest branches, and can make a real mode imaginary. At ζ = 0 the longitudinal modes have their shift for that direction. Here the interpolation may well make the lowest modes too soft."]}, "run_times": {"this_property": ["r²SCAN+rVV10 single point, 251 runs: from 11 s (8 atoms, 288 k-points) to 5.3 min (48 atoms, 50 k-points) on 16 vCPUs, summing to 4.0 h.", "r²SCAN DFPT permittivity and Born charges with their ground state (8 atoms, 120 k-points, further k-points of its own for the field's response): 2.1 min on 16 vCPUs (Intel Xeon).", "phonopy, phonon spectrum and thermal properties from given force constants (8 atoms): 3 s on 4 vCPUs (Intel Xeon).", "phonopy, phonon density of states from given force constants (8 atoms): 2 s on 4 vCPUs (Intel Xeon).", "phonopy, phonon dispersion from given force constants (8 atoms): 1 s on 4 vCPUs (Intel Xeon).", "Together these used 65 vCPU-hours."]}}